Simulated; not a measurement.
{"material": "amorphous Hf₀.₇Ta₀.₃O₂.₁₅ on Si₃Ge", "family": "amorphous insulators on silicon, germanium and other cubic channels", "design": {"channel": "Si3Ge", "host": "Hf", "guest": "Ta", "share": 0.3, "nitrogen": 0}, "what": "one periodic stack of amorphous Hf₀.₇Ta₀.₃O₂.₁₅ and Si₃Ge(001), with two interfaces", "formula": "Hf24Ta10Ge24O89Si64", "method": "A stack is periodic, with two abrupt interfaces on Si₃Ge(001), and has no native oxide, interlayer, hydrogen or fixed charge. The insulator has just enough extra anions to take the electrons of the faces' cut bonds. The channel is an unstrained, ordered cell of eight atoms, and not a random alloy. The insulator was melted and quenched between the faces by the learned potential PET-MAD, with every mass set to 25 u, under restraints that keep the channel whole, its back bonds free of anions, the anions apart and the film unpolarised. Then r²SCAN relaxed it for up to about eight steps at one k-point, with the channel's inner planes held, and lined up the two sides by the potentials at their atoms. The insulator's edges are medians over 6 cells of the glass alone, which PET-MAD quenched and r²SCAN relaxed. They are from PBE0 with 1/ε∞ of exact exchange, in one snapshot of PET-MAD's zero-point and 300 K vibrations. The channel's edges are HSE06's at r²SCAN's lattice, with the valence edge raised as spin–orbit coupling raises r²SCAN's. The code is our DFT code, but for the channel's lattice and spin–orbit shift and the glass's ε∞, which are VASP's.", "check_against_measurements": {"summary": "This method failed its check, against internal photoemission from one group on 12 channels and photoemission from seven groups on silicon. Between channels, a change in the insulator's conduction edge over the channel's valence edge was 0.68 eV off (root mean square), where 0.5 was allowed and predicting no change gives 0.70. A change of insulator was 0.69 eV off for electrons, against 0.64, and 0.87 for holes, against 0.92. Without silica, both were about twice as far off as predicting no change. Against internal photoemission, the conduction edges of insulators other than silica lay 0.5 eV too low on silicon, on average, and 0.5 eV too high on germanium. Barriers for holes were 0.7 eV too high on average, and Al₂O₃'s and HfO₂'s on silicon 0.9 to 2.3 eV too high. Nine of the alloy channels weren't compared, SiGe among them. The channel's gap, which the barrier for electrons subtracts, is unchecked, as are the density, the permittivity and the bonds.", "properties": {}}, "caveats": ["The potential feels no long-range field, and it sets where the ions near the interface end up, and so the interface's dipole. Melting eight pairs again in r²SCAN moved their mean barriers by up to 0.7 eV, and the standard errors leave that out.", "A stack has a gap if r²SCAN gives it over 0.3 eV at its one k-point. The others are averaged in, and the mean is unsound if they are the majority.", "By our own rule, a cell is partly crystallised if its cations' strongest Bragg peak is over half a perfect crystal's. Glassy ones have 0.15 to 0.4 of it, and some lie between.", "The hybrid's gaps of these glasses can miss those of real films by about 2 eV either way. Silica's is 9.9 eV against a measured 8.9 (Afanas'ev and Stesmans, 2000)."], "against_photoemission": "This very pair wasn't compared. In the check's HfO₂ on Si, the insulator's conduction edge over the channel's valence edge is 0.65 eV below the median of 3 series of measurements (whose values span 0.1 eV), and the barrier for holes is 1.12 eV above the median of 6 series of measurements (whose values span 0.6 eV). In the check's Hf₀.₇Si₀.₃O₂ on Si, the insulator's conduction edge over the channel's valence edge is 0.37 eV below the median of 2 series of measurements (whose values span 0.5 eV), and the barrier for holes is 1.20 eV above the median of 2 series of measurements (whose values span 0.6 eV). In the check's Hf₀.₉Si₀.₁O₂ on Si, the insulator's conduction edge over the channel's valence edge is 0.25 eV below one group's measured value, and the barrier for holes is 0.63 eV above one group's measured value. This design may miss by another amount.", "this_stack": {"electron_barrier_ev": 1.126, "hole_barrier_ev": 3.722, "r2scan_gap_at_one_k_point_ev": 1.144}, "mean_of_all_stacks": {"electron_barrier_ev": 1.363, "hole_barrier_ev": 3.481, "percent_with_a_gap": 90.0}, "partly_crystallised": false, "strongest_bragg_peak_of_the_cations": 0.317, "mean_atom_of_the_channel_faces": {"bonds_to_insulator_anions": 2.125, "bonds_to_insulator_cations": 0.0, "bonds_along_the_face": 0.0, "share_with_under_four_bonds": 0.0}, "largest_force_left_ev_angstrom": 0.119, "quench_ps": 14.1, "structure_from_learned_potential": {"lattice_angstrom": [[10.99, 0.0, 0.0], [0.0, 10.99, 0.0], [0.0, 0.0, 29.627]], "sites_fractional": [["Si", 0.0368, 0.0124, 0.4706], ["Si", 0.2259, 0.2368, 0.4681], ["Si", 0.9646, 0.4766, 0.4667], ["Si", 0.2737, 0.7596, 0.4641], ["Si", 0.4682, 0.9766, 0.4673], ["Si", 0.7639, 0.2707, 0.4637], ["Si", 0.5289, 0.5379, 0.4654], ["Si", 0.7406, 0.7331, 0.4654], ["Ge", 0.1156, 0.3731, 0.4209], ["Si", 0.3723, 0.1292, 0.4219], ["Ge", 0.1273, 0.869, 0.4198], ["Si", 0.3838, 0.6297, 0.4169], ["Ge", 0.6209, 0.3785, 0.4194], ["Si", 0.8817, 0.1217, 0.4242], ["Ge", 0.6217, 0.8748, 0.4216], ["Si", 0.8742, 0.6239, 0.4182], ["Si", 0.9971, 0.2456, 0.3725], ["Ge", 0.2511, 0.0021, 0.3721], ["Si", 0.9992, 0.7484, 0.3723], ["Ge", 0.2499, 0.4993, 0.3735], ["Si", 0.497, 0.2491, 0.3732], ["Ge", 0.7525, 0.0016, 0.3744], ["Si", 0.5032, 0.7527, 0.3704], ["Ge", 0.7493, 0.5011, 0.3705], ["Si", 0.1236, 0.1264, 0.3246], ["Si", 0.3764, 0.3736, 0.3246], ["Si", 0.1236, 0.6264, 0.3246], ["Si", 0.3764, 0.8736, 0.3246], ["Si", 0.6236, 0.1264, 0.3246], ["Si", 0.8764, 0.3736, 0.3246], ["Si", 0.6236, 0.6264, 0.3246], ["Si", 0.8764, 0.8736, 0.3246], ["Si", 0.9986, 0.0014, 0.2792], ["Si", 0.2514, 0.2486, 0.2792], ["Si", 0.9986, 0.5014, 0.2792], ["Si", 0.2514, 0.7486, 0.2792], ["Si", 0.4986, 0.0014, 0.2792], ["Si", 0.7514, 0.2486, 0.2792], ["Si", 0.4986, 0.5014, 0.2792], ["Si", 0.7514, 0.7486, 0.2792], ["Ge", 0.1236, 0.3736, 0.2329], ["Si", 0.3764, 0.1264, 0.2329], ["Ge", 0.1236, 0.8736, 0.2329], ["Si", 0.3764, 0.6264, 0.2329], ["Ge", 0.6236, 0.3736, 0.2329], ["Si", 0.8764, 0.1264, 0.2329], ["Ge", 0.6236, 0.8736, 0.2329], ["Si", 0.8764, 0.6264, 0.2329], ["Si", 0.9986, 0.2486, 0.1855], ["Ge", 0.2514, 0.0014, 0.1855], ["Si", 0.9986, 0.7486, 0.1855], ["Ge", 0.2514, 0.5014, 0.1855], ["Si", 0.4986, 0.2486, 0.1855], ["Ge", 0.7514, 0.0014, 0.1855], ["Si", 0.4986, 0.7486, 0.1855], ["Ge", 0.7514, 0.5014, 0.1855], ["Si", 0.1236, 0.1264, 0.1391], ["Si", 0.3764, 0.3736, 0.1391], ["Si", 0.1236, 0.6264, 0.1391], ["Si", 0.3764, 0.8736, 0.1391], ["Si", 0.6236, 0.1264, 0.1391], ["Si", 0.8764, 0.3736, 0.1391], ["Si", 0.6236, 0.6264, 0.1391], ["Si", 0.8764, 0.8736, 0.1391], ["Si", 0.9976, 0.0025, 0.0928], ["Si", 0.2473, 0.2545, 0.0934], ["Si", 0.9984, 0.5038, 0.0921], ["Si", 0.2498, 0.7538, 0.0932], ["Si", 0.4969, 0.0024, 0.0939], ["Si", 0.7548, 0.2483, 0.0951], ["Si", 0.4983, 0.5032, 0.095], ["Si", 0.7459, 0.7541, 0.0916], ["Ge", 0.1231, 0.3759, 0.0444], ["Si", 0.378, 0.1336, 0.0502], ["Ge", 0.1165, 0.8718, 0.0457], ["Si", 0.3822, 0.6335, 0.0495], ["Ge", 0.6295, 0.3778, 0.0527], ["Si", 0.8839, 0.1383, 0.0471], ["Ge", 0.6142, 0.8796, 0.0448], ["Si", 0.8815, 0.6402, 0.0463], ["Si", 0.0034, 0.2533, 0.9949], ["Ge", 0.2316, 0.0243, 0.0051], ["Si", 0.0088, 0.744, 0.9934], ["Ge", 0.2321, 0.5356, 0.0034], ["Si", 0.5059, 0.2587, 0.0074], ["Ge", 0.7584, 0.008, 0.0022], ["Si", 0.5014, 0.7432, 0.9977], ["Ge", 0.7783, 0.4838, 0.0057], ["O", 0.5776, 0.0181, 0.7368], ["O", 0.9991, 0.935, 0.6078], ["Hf", 0.603, 0.1435, 0.9087], ["Hf", 0.1483, 0.1342, 0.9136], ["O", 0.5313, 0.9762, 0.9125], ["O", 0.0183, 0.4976, 0.7742], ["O", 0.2337, 0.3056, 0.7815], ["O", 0.9625, 0.1617, 0.7946], ["O", 0.6382, 0.6314, 0.4815], ["Hf", 0.2185, 0.9103, 0.7046], ["O", 0.8934, 0.1353, 0.6893], ["O", 0.19, 0.7281, 0.6795], ["O", 0.0037, 0.2603, 0.9361], ["O", 0.4812, 0.2574, 0.8862], ["O", 0.9248, 0.7634, 0.8009], ["Ta", 0.2463, 0.2823, 0.714], ["O", 0.8822, 0.3608, 0.9872], ["O", 0.0409, 0.9252, 0.6965], ["O", 0.6912, 0.7708, 0.7025], ["O", 0.6674, 0.9178, 0.5754], ["Hf", 0.3763, 0.8865, 0.905], ["O", 0.7695, 0.5968, 0.7687], ["Hf", 0.6353, 0.8849, 0.8544], ["O", 0.6665, 0.821, 0.7895], ["O", 0.0441, 0.6507, 0.8559], ["O", 0.6835, 0.219, 0.5058], ["O", 0.5947, 0.1775, 0.976], ["O", 0.0781, 0.7154, 0.5937], ["O", 0.2354, 0.4566, 0.711], ["O", 0.0124, 0.5329, 0.5136], ["O", 0.2031, 0.0946, 0.7241], ["O", 0.8244, 0.9592, 0.8548], ["O", 0.8754, 0.8958, 0.988], ["Ta", 0.474, 0.5234, 0.5777], ["O", 0.4108, 0.2521, 0.7116], ["O", 0.1887, 0.2677, 0.6516], ["O", 0.217, 0.1199, 0.5759], ["Ta", 0.6224, 0.5258, 0.7445], ["Hf", 0.1407, 0.5878, 0.5553], ["O", 0.537, 0.4983, 0.91], ["Hf", 0.3122, 0.9824, 0.8074], ["O", 0.8624, 0.3734, 0.4808], ["Ta", 0.6547, 0.0939, 0.5498], ["O", 0.1349, 0.1219, 0.4811], ["O", 0.4059, 0.3744, 0.5986], ["O", 0.1264, 0.9399, 0.7869], ["Hf", 0.542, 0.2041, 0.7562], ["O", 0.3334, 0.4311, 0.8574], ["Hf", 0.1148, 0.5859, 0.7216], ["O", 0.3667, 0.8713, 0.4791], ["O", 0.2648, 0.9961, 0.9463], ["O", 0.5062, 0.6467, 0.7475], ["Hf", 0.8682, 0.3708, 0.9118], ["O", 0.8269, 0.7745, 0.6187], ["O", 0.3062, 0.5928, 0.5937], ["Hf", 0.3172, 0.2541, 0.8448], ["Hf", 0.3409, 0.7617, 0.6227], ["Hf", 0.8615, 0.8941, 0.5601], ["O", 0.2732, 0.2708, 0.919], ["Hf", 0.5293, 0.8343, 0.7366], ["O", 0.0136, 0.5269, 0.6696], ["Hf", 0.056, 0.3226, 0.7986], ["O", 0.519, 0.0334, 0.5149], ["O", 0.7708, 0.5085, 0.9449], ["O", 0.6457, 0.4746, 0.6862], ["O", 0.4019, 0.7974, 0.963], ["O", 0.8519, 0.3346, 0.6315], ["Hf", 0.9033, 0.5763, 0.823], ["Hf", 0.6781, 0.3388, 0.6374], ["Hf", 0.0148, 0.0821, 0.7346], ["O", 0.7515, 0.7894, 0.9018], ["O", 0.406, 0.1431, 0.7966], ["Ta", 0.3832, 0.4138, 0.9184], ["O", 0.6458, 0.2227, 0.6919], ["O", 0.0151, 0.0061, 0.9048], ["O", 0.3047, 0.8447, 0.5675], ["O", 0.9884, 0.7715, 0.9392], ["O", 0.1298, 0.2371, 0.853], ["Ta", 0.7373, 0.078, 0.7055], ["O", 0.2625, 0.3078, 0.5146], ["O", 0.0529, 0.2801, 0.7246], ["O", 0.2835, 0.5291, 0.9465], ["O", 0.2838, 0.0661, 0.8673], ["O", 0.9461, 0.4047, 0.8511], ["O", 0.7021, 0.9775, 0.6583], ["O", 0.028, 0.9439, 0.5212], ["O", 0.1772, 0.6951, 0.7736], ["O", 0.63, 0.0738, 0.8437], ["O", 0.7666, 0.2405, 0.8844], ["Ta", 0.8832, 0.9051, 0.9204], ["O", 0.2469, 0.9301, 0.6407], ["Hf", 0.0196, 0.3617, 0.6504], ["O", 0.5161, 0.6893, 0.6027], ["O", 0.6276, 0.4686, 0.5934], ["Hf", 0.6462, 0.8152, 0.6322], ["O", 0.811, 0.7903, 0.5087], ["O", 0.4298, 0.3587, 0.9803], ["O", 0.1197, 0.1394, 0.9862], ["O", 0.7623, 0.0356, 0.9406], ["O", 0.5718, 0.3849, 0.7738], ["Hf", 0.802, 0.1254, 0.8291], ["Hf", 0.2494, 0.2933, 0.582], ["O", 0.1065, 0.6319, 0.9932], ["Ta", 0.6478, 0.6269, 0.9096], ["O", 0.2375, 0.8321, 0.8575], ["Hf", 0.9958, 0.7853, 0.649], ["O", 0.7271, 0.1739, 0.7703], ["O", 0.1096, 0.4135, 0.5901], ["O", 0.6206, 0.1939, 0.5978], ["O", 0.2205, 0.6789, 0.5054], ["O", 0.7594, 0.5617, 0.8641], ["O", 0.4752, 0.83, 0.6686], ["O", 0.4656, 0.5086, 0.5151], ["O", 0.9406, 0.7185, 0.712], ["O", 0.3555, 0.8844, 0.7493], ["Hf", 0.1644, 0.9555, 0.5753], ["O", 0.8238, 0.0657, 0.547], ["Ta", 0.1094, 0.7779, 0.8202], ["Ta", 0.8169, 0.7872, 0.7497], ["O", 0.5338, 0.7398, 0.8849], ["O", 0.4527, 0.9001, 0.8337], ["O", 0.6122, 0.6683, 0.9737], ["O", 0.8435, 0.961, 0.7462]]}, "structure_after_r2scan": {"lattice_angstrom": [[10.99, 0.0, 0.0], [0.0, 10.99, 0.0], [0.0, 0.0, 29.627]], "sites_fractional": [["Si", 0.0406, 0.0068, 0.4684], ["Si", 0.2288, 0.2302, 0.4651], ["Si", 0.9685, 0.4748, 0.4645], ["Si", 0.2814, 0.7581, 0.4602], ["Si", 0.4727, 0.9749, 0.4653], ["Si", 0.7712, 0.2665, 0.4624], ["Si", 0.536, 0.5307, 0.4627], ["Si", 0.7443, 0.7275, 0.4621], ["Ge", 0.1197, 0.3716, 0.4201], ["Si", 0.3768, 0.1269, 0.4208], ["Ge", 0.1298, 0.8648, 0.4182], ["Si", 0.3904, 0.6253, 0.4157], ["Ge", 0.6258, 0.3716, 0.4186], ["Si", 0.8859, 0.1171, 0.4237], ["Ge", 0.6253, 0.873, 0.421], ["Si", 0.8784, 0.621, 0.4164], ["Si", 0.9981, 0.2453, 0.3719], ["Ge", 0.2523, 0.0018, 0.3713], ["Si", 0.9998, 0.7477, 0.3708], ["Ge", 0.2513, 0.4998, 0.3725], ["Si", 0.4978, 0.2484, 0.372], ["Ge", 0.7536, 0.0024, 0.3734], ["Si", 0.5051, 0.7528, 0.3696], ["Ge", 0.7498, 0.5002, 0.3697], ["Si", 0.1236, 0.1264, 0.3246], ["Si", 0.3764, 0.3736, 0.3246], ["Si", 0.1236, 0.6264, 0.3246], ["Si", 0.3764, 0.8736, 0.3246], ["Si", 0.6236, 0.1264, 0.3246], ["Si", 0.8764, 0.3736, 0.3246], ["Si", 0.6236, 0.6264, 0.3246], ["Si", 0.8764, 0.8736, 0.3246], ["Si", 0.9986, 0.0014, 0.2792], ["Si", 0.2514, 0.2486, 0.2792], ["Si", 0.9986, 0.5014, 0.2792], ["Si", 0.2514, 0.7486, 0.2792], ["Si", 0.4986, 0.0014, 0.2792], ["Si", 0.7514, 0.2486, 0.2792], ["Si", 0.4986, 0.5014, 0.2792], ["Si", 0.7514, 0.7486, 0.2792], ["Ge", 0.1236, 0.3736, 0.2329], ["Si", 0.3764, 0.1264, 0.2329], ["Ge", 0.1236, 0.8736, 0.2329], ["Si", 0.3764, 0.6264, 0.2329], ["Ge", 0.6236, 0.3736, 0.2329], ["Si", 0.8764, 0.1264, 0.2329], ["Ge", 0.6236, 0.8736, 0.2329], ["Si", 0.8764, 0.6264, 0.2329], ["Si", 0.9986, 0.2486, 0.1855], ["Ge", 0.2514, 0.0014, 0.1855], ["Si", 0.9986, 0.7486, 0.1855], ["Ge", 0.2514, 0.5014, 0.1855], ["Si", 0.4986, 0.2486, 0.1855], ["Ge", 0.7514, 0.0014, 0.1855], ["Si", 0.4986, 0.7486, 0.1855], ["Ge", 0.7514, 0.5014, 0.1855], ["Si", 0.1236, 0.1264, 0.1391], ["Si", 0.3764, 0.3736, 0.1391], ["Si", 0.1236, 0.6264, 0.1391], ["Si", 0.3764, 0.8736, 0.1391], ["Si", 0.6236, 0.1264, 0.1391], ["Si", 0.8764, 0.3736, 0.1391], ["Si", 0.6236, 0.6264, 0.1391], ["Si", 0.8764, 0.8736, 0.1391], ["Si", 0.9975, 0.0016, 0.0925], ["Si", 0.2459, 0.2544, 0.0927], ["Si", 0.9986, 0.5022, 0.0918], ["Si", 0.2489, 0.753, 0.093], ["Si", 0.4963, 0.002, 0.0935], ["Si", 0.7546, 0.2469, 0.0948], ["Si", 0.4976, 0.5024, 0.095], ["Si", 0.7455, 0.7521, 0.0916], ["Ge", 0.1181, 0.3717, 0.0421], ["Si", 0.3739, 0.1305, 0.0489], ["Ge", 0.1132, 0.868, 0.0446], ["Si", 0.3765, 0.6274, 0.0489], ["Ge", 0.6238, 0.3718, 0.0522], ["Si", 0.8817, 0.1345, 0.0456], ["Ge", 0.6107, 0.8749, 0.0437], ["Si", 0.8781, 0.635, 0.0456], ["Si", 0.9979, 0.2477, 0.9917], ["Ge", 0.2264, 0.0213, 0.0045], ["Si", 0.9995, 0.7424, 0.9924], ["Ge", 0.2243, 0.5349, 0.0022], ["Si", 0.5026, 0.2522, 0.0059], ["Ge", 0.7613, 0.9949, 0.003], ["Si", 0.4923, 0.7392, 0.9979], ["Ge", 0.7748, 0.4744, 0.0077], ["O", 0.5669, 0.0012, 0.7355], ["O", 0.0027, 0.911, 0.6045], ["Hf", 0.5922, 0.133, 0.9083], ["Hf", 0.1387, 0.1233, 0.9116], ["O", 0.5227, 0.9641, 0.911], ["O", 0.0032, 0.4763, 0.7701], ["O", 0.2265, 0.2998, 0.7769], ["O", 0.9519, 0.1328, 0.7955], ["O", 0.6428, 0.6259, 0.4786], ["Hf", 0.2144, 0.8827, 0.7026], ["O", 0.8864, 0.1061, 0.6895], ["O", 0.1984, 0.7048, 0.6805], ["O", 0.995, 0.2528, 0.9327], ["O", 0.4706, 0.2431, 0.8841], ["O", 0.9201, 0.7419, 0.8021], ["Ta", 0.2272, 0.2492, 0.7119], ["O", 0.8772, 0.3555, 0.9836], ["O", 0.0373, 0.8985, 0.6932], ["O", 0.6922, 0.7482, 0.7015], ["O", 0.6773, 0.9087, 0.575], ["Hf", 0.3662, 0.8777, 0.9045], ["O", 0.7597, 0.5777, 0.7712], ["Hf", 0.625, 0.8725, 0.8539], ["O", 0.6577, 0.8043, 0.7884], ["O", 0.0458, 0.6193, 0.8534], ["O", 0.6911, 0.2147, 0.5048], ["O", 0.591, 0.1695, 0.9745], ["O", 0.104, 0.7115, 0.5904], ["O", 0.1728, 0.4242, 0.699], ["O", 0.0185, 0.5334, 0.5111], ["O", 0.198, 0.0708, 0.7214], ["O", 0.8122, 0.9467, 0.8531], ["O", 0.8758, 0.8805, 0.9866], ["Ta", 0.4846, 0.5015, 0.5759], ["O", 0.396, 0.2389, 0.7093], ["O", 0.181, 0.2455, 0.6467], ["O", 0.2288, 0.0955, 0.5717], ["Ta", 0.6162, 0.5073, 0.7442], ["Hf", 0.1548, 0.5809, 0.5503], ["O", 0.5267, 0.4897, 0.9045], ["Hf", 0.3034, 0.9646, 0.8062], ["O", 0.8663, 0.3724, 0.4794], ["Ta", 0.6645, 0.0854, 0.5474], ["O", 0.1355, 0.1185, 0.4785], ["O", 0.4114, 0.3519, 0.5939], ["O", 0.1197, 0.9148, 0.7834], ["Hf", 0.5292, 0.1864, 0.753], ["O", 0.3269, 0.4187, 0.8541], ["Hf", 0.0941, 0.5774, 0.7206], ["O", 0.3675, 0.8731, 0.4769], ["O", 0.2564, 0.9898, 0.9451], ["O", 0.5, 0.628, 0.7436], ["Hf", 0.8513, 0.3667, 0.9104], ["O", 0.8291, 0.7534, 0.6159], ["O", 0.3172, 0.5734, 0.59], ["Hf", 0.3102, 0.2434, 0.8421], ["Hf", 0.3459, 0.7407, 0.6209], ["Hf", 0.8669, 0.8822, 0.5572], ["O", 0.2621, 0.2624, 0.9155], ["Hf", 0.5237, 0.8165, 0.7339], ["O", 0.0146, 0.5566, 0.6558], ["Hf", 0.0451, 0.2987, 0.7957], ["O", 0.5259, 0.0284, 0.5132], ["O", 0.7492, 0.4953, 0.9478], ["O", 0.6527, 0.4568, 0.6869], ["O", 0.3931, 0.7924, 0.9627], ["O", 0.873, 0.3326, 0.6366], ["Hf", 0.8984, 0.5512, 0.823], ["Hf", 0.6976, 0.3247, 0.6386], ["Hf", 0.0063, 0.0506, 0.7356], ["O", 0.7462, 0.7715, 0.8983], ["O", 0.3934, 0.1274, 0.7935], ["Ta", 0.3725, 0.4047, 0.9163], ["O", 0.6411, 0.2057, 0.6899], ["O", 0.005, 0.9957, 0.9016], ["O", 0.321, 0.8286, 0.5665], ["O", 0.9802, 0.7605, 0.9365], ["O", 0.1254, 0.2189, 0.8487], ["Ta", 0.7299, 0.0608, 0.7059], ["O", 0.2669, 0.2966, 0.5125], ["O", 0.0442, 0.2395, 0.7283], ["O", 0.2748, 0.5196, 0.9446], ["O", 0.2755, 0.0509, 0.8655], ["O", 0.931, 0.3753, 0.8463], ["O", 0.6934, 0.9565, 0.6596], ["O", 0.0356, 0.9336, 0.5182], ["O", 0.1732, 0.6708, 0.7727], ["O", 0.6199, 0.0617, 0.8425], ["O", 0.7535, 0.2292, 0.8858], ["Ta", 0.8751, 0.8925, 0.9181], ["O", 0.2473, 0.9071, 0.6392], ["Hf", 0.0439, 0.3813, 0.644], ["O", 0.5246, 0.6677, 0.6015], ["O", 0.6374, 0.4465, 0.5937], ["Hf", 0.6513, 0.7976, 0.6299], ["O", 0.8167, 0.7799, 0.5059], ["O", 0.4293, 0.3488, 0.9757], ["O", 0.1125, 0.1334, 0.9832], ["O", 0.7552, 0.0163, 0.9409], ["O", 0.5616, 0.3655, 0.7716], ["Hf", 0.7911, 0.1156, 0.8299], ["Hf", 0.2557, 0.2697, 0.579], ["O", 0.1035, 0.6339, 0.9893], ["Ta", 0.6394, 0.6148, 0.9105], ["O", 0.2302, 0.8146, 0.8558], ["Hf", 0.9953, 0.7558, 0.6458], ["O", 0.7173, 0.1559, 0.7691], ["O", 0.1248, 0.4055, 0.584], ["O", 0.6476, 0.1817, 0.5978], ["O", 0.2293, 0.6763, 0.5017], ["O", 0.7671, 0.5315, 0.8696], ["O", 0.4777, 0.8112, 0.6664], ["O", 0.4785, 0.4946, 0.5132], ["O", 0.9391, 0.6984, 0.714], ["O", 0.3526, 0.8672, 0.7479], ["Hf", 0.1715, 0.9309, 0.5737], ["O", 0.83, 0.0503, 0.5391], ["Ta", 0.1037, 0.7531, 0.8196], ["Ta", 0.8083, 0.7655, 0.751], ["O", 0.5265, 0.7281, 0.8842], ["O", 0.444, 0.8866, 0.8327], ["O", 0.5991, 0.6617, 0.9718], ["O", 0.8363, 0.936, 0.7455]]}, "definitions": "The barrier for holes is the channel's valence edge less the insulator's, and that for electrons is the insulator's conduction edge less the channel's. By our own rule, the glass's valence edge passes over one filled level for every 20 anions, which in oxides usually puts it 0.2 to 0.7 eV under the highest, and with nitrogen can put it further. Its conduction edge passes over up to as many empty levels that are spread over fewer than ten atoms.", "run_times": ["r²SCAN and HSE06 on the channel's crystal in our DFT code (8 atoms): 120 s on 16 vCPUs (Intel Xeon).", "melt, quench and vibrations of the glass with PET-MAD, 6 runs (104 atoms): 1,465 to 3,469 s each on 4 vCPUs (AMD EPYC, Intel Xeon).", "r²SCAN relaxation of the glass in our DFT code, 6 runs (104 atoms): 164 to 480 s each on 16 vCPUs (AMD EPYC).", "levels of the glass in our DFT code, once with HSE06 and twice with dielectric-dependent PBE0, 6 runs (104 atoms): 425 to 805 s each on 16 vCPUs (AMD EPYC, Intel Xeon).", "melt and quench of the insulator on the channel with PET-MAD, 10 runs (211 atoms): 519 to 1,513 s each on 16 vCPUs (AMD EPYC, Intel Xeon).", "r²SCAN relaxation of the stack in our DFT code, 10 runs (211 atoms): 161 to 414 s each on 16 vCPUs (AMD EPYC, Intel Xeon)."]}